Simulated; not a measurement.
{"formula": "LiBaTiF6", "space_group": "C2/c", "property": "effective masses", "method": {"name": "r²SCAN+U without spin–orbit coupling or phonons, as the bare bands' conductivity masses, averaged over each edge's carriers at 300 K", "program": "The DFT code and BoltzTraP2 26.3.1"}, "notes": ["A carrier's mass is the harmonic mean over directions.", "The distance to the next band is the least at one k-point, among the states within 0.1 eV of the edge.", "A density-of-states mass is that of one band with both spins which would hold as many carriers.", "The moments are held in their order, which a real crystal may have lost at 300 K. Another order, even of nearly the same energy, can halve or double a heavy mass.", "Values are capped at 50 mₑ. A heavier mass is only rough, and the interpolation's noise can make it far too light.", "These masses can depend strongly on the U, and with the same U two codes differed by a quarter in one of our tests. Real carriers in such a crystal may hop as small polarons, which are left out.", "Coordinates of k are in the reciprocal axes of the conventional cell.", "The remaining notes are on the crystal's structure and ground state.", "In our tests on five chlorides and bromides, the gap in r²SCAN with a U was up to 1.5 eV too narrow. We have tested no fluoride, whose gap may be several eV too narrow.", "r²SCAN+U can choose the wrong magnetic order, or give one to a crystal that really has none.", "A U can give moments to a compound with one d electron that really has none, as it does the metal SrVO₃, and VO₂, whose ions really pair.", "With a U, an order of the d orbitals can distort a crystal far more than it really does."], "caution": "Some of these results are doubtful; see the notes after them.", "structure": {"cell": {"a": 5.296, "b": 9.241, "c": 11.124, "beta": 90.08}, "sites": [["Li", "4e", 0, 0.3291, 0.25], ["Ba", "4a", 0, 0, 0], ["Ti", "4e", 0, 0.6645, 0.25], ["F", "8f", 0.1188, 0.4978, 0.8496], ["F", "8f", 0.1771, 0.1905, 0.8489], ["F", "8f", 0.1907, 0.1879, 0.3515]], "relaxed_in": "r²SCAN+U (U = 1.4 eV on Ti)", "starting_structure": "a calculated one from the Alexandria database"}, "values": {"electron_mass_mₑ": "over 50", "electron_masses_by_direction_mₑ": {"at 28° from the normal to the bc plane": "over 50", "along b": "over 50", "at 3° from [10−1]": "over 50"}, "electron_density_of_states_mass_mₑ": 29, "effective_density_of_conduction_states_at_300_K_per_cm3": 3.9e+21, "conduction_bottom_at": "near k = (0.53, 0.08, 0.22)", "distance_to_the_next_conduction_band_of_its_spin_eV": 0.0, "distance_to_the_conduction_bottom_of_the_other_spin_eV": 0.65, "hole_mass_mₑ": "over 50", "hole_masses_by_direction_mₑ": {"along c": "over 50", "along a": "over 50", "along b": "over 50"}, "hole_density_of_states_mass_mₑ": 22, "effective_density_of_valence_states_at_300_K_per_cm3": 2.6e+21, "valence_top_at": "zone-boundary point k = (0, 1, 0)", "distance_to_the_next_valence_band_of_its_spin_eV": 0.0, "distance_to_the_valence_top_of_the_other_spin_eV": "over 3"}, "ground_state": {"method": "r²SCAN+U", "program": "dft", "energy_above_hull_meV_per_atom": 21, "magnetic_order": "ferromagnetic", "kind_of_order_is_decided_in_this_method": false}, "notes_on_the_results": {"notes": ["Electrons, whose edge lies at a point near k = (0.53, 0.08, 0.22): 89 mₑ at 28° from the normal to the bc plane, 190 along b and 230 at 3° from [10−1], with a harmonic mean of 140. Their density-of-states mass, that of one band with both spins which would hold as many carriers as all their valleys do, is 28.8 mₑ. At the edge's own wavevector, the next band of its spin lies 0.03 eV higher. Among the states within 0.1 eV of the edge, that vertical distance falls to zero. The other spin's edge lies about 0.65 eV higher.", "Holes, whose edge lies at the zone-boundary point k = (0, 1, 0): 170 mₑ along c, 310 along a and 310 along b, with a harmonic mean of 250. Their density-of-states mass, that of one band with both spins which would hold as many carriers as all their valleys do, is 22.1 mₑ. At the edge's own wavevector, the next band of its spin lies 0.04 eV lower. Among the states within 0.1 eV of the edge, that vertical distance falls to zero. The other spin's edge lies about 4.65 eV lower.", "The interpolation failed our checks on a uniform k-mesh of 240 points, so these masses are from one of 605, with any finer points near the band edges.", "A check of the slopes at some points suggests that the interpolation makes the holes about 8% too heavy.", "The remaining notes are on the crystal's structure and ground state.", "The crystal's relaxation began in space group P-31c with 18 atoms in the primitive cell, and didn't keep that symmetry.", "The magnetic order is undecided, since the lowest states are too close to rank with confidence."], "on_the_method": {"known_error": "We have no test on magnets or on bands as narrow as its electrons' and holes', whose masses depend strongly on the functional and the U, and whose real carriers often hop as small polarons."}}, "run_times": {"this_property": ["r²SCAN+U single point with band energies, 10 runs (18 atoms, 147 k-points, spin-polarised): from 22 s (bands at 1 k-point) to 63 s (bands at 320 k-points) on 16 vCPUs, summing to 7.0 min.", "BoltzTraP2, band interpolation and Boltzmann transport, 2 runs (18 atoms, 6 bands): 5 s (70 irreducible k-points) and 6 s (177 irreducible k-points) on 4 vCPUs (AMD EPYC).", "Together these used 1.9 vCPU-hours."]}}